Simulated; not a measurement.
{"formula": "Mg2PdPt6", "space_group": "P4_2/mnm", "property": "electric field gradients and quadrupole couplings", "method": {"name": "r²SCAN", "program": "our DFT code", "known_error": "These runs use's own PAW data, which differ from the ground state's."}, "notes": ["The gradients are for atoms at rest. Vzz is the tensor's principal value of largest size. A coupling is the size of eQVzz/h, for the isotope's tabulated quadrupole moment Q (Stone, IAEA, INDC(NDS)-0833, 2021). A site's number counts its element's sites in the structure's order.", "Spin–orbit coupling is left out, which can move the gradients at and beside Pt. In our tests it moved some heavy elements' by next to nothing, and Bi's in Bi₂Se₃ by over half."], "caution": "Some of these results are doubtful; see the notes after them.", "structure": {"cell": {"a": 8.382, "c": 3.919}, "sites": [["Mg", "4f", 0.3402, 0.3402, 0], ["Pd", "2a", 0, 0, 0], ["Pt", "4g", 0.3276, 0.6724, 0], ["Pt", "8i", 0.0119, 0.3337, 0]], "relaxed_in": "r²SCAN", "starting_structure": "a calculated one from the Alexandria database"}, "values": {"sites": {"Mg": {"Vzz_1e21_V_per_m2": 0.41, "asymmetry": 0.19, "isotope": "25Mg", "quadrupole_coupling_size_MHz": 1.97, "highest_NQR_line_MHz": 0.587}, "Pd": {"Vzz_1e21_V_per_m2": -5.14, "asymmetry": 0.94, "isotope": "105Pd", "quadrupole_coupling_size_MHz": 82.0, "highest_NQR_line_MHz": 21.9}, "Pt1": {"Vzz_1e21_V_per_m2": 2.52, "asymmetry": 0.54, "Vzz_axis": "at right angles to c"}, "Pt2": {"Vzz_1e21_V_per_m2": 3.86, "asymmetry": 0.68, "Vzz_axis": "at right angles to c"}}}, "ground_state": {"method": "r²SCAN", "program": "our DFT code", "energy_above_hull_meV_per_atom": 49, "magnetic_order": "none"}, "notes_on_the_results": {"notes": ["By Löwdin's projections in our DFT code, Pt1's d orbitals hold 9.14 electrons, and dxy + dx²−y² − (dxz + dyz)/2 − dz² is −0.21, with z along the axis of Vzz; Pt2's d orbitals hold 9.11 electrons, and dxy + dx²−y² − (dxz + dyz)/2 − dz² is −0.04, with z along the axis of Vzz. These counts move charge from anions to cations, so they compare only between sites with like neighbours, and to about 0.03 electron. A positive imbalance makes Vzz more positive, but uneven p orbitals, which aren't counted, often outweigh it.", "The gradient at Pd, Pt1 and Pt2 is what is left of large parts that cancel. In our repeats of gradients over 0.3 × 10²¹ V/m² that passed our other checks, our DFT code's and VASP's sizes differed by over a quarter at 3 of 36 sites of Pd.", "At Mg and Pd, a coarser mesh of k-points may change the gradient by up to a quarter, or by 0.04 × 10²¹ V/m² where it is small.", "We haven't compared a gradient at Pt1 and Pt2 with measurement, so the known error doesn't cover it.", "Where the asymmetry is near 1, Vzz's sign and axis say little."]}, "run_times": {"this_property": ["Our DFT code, r²SCAN single point with electric field gradients (18 atoms, 704 k-points): 2.1 min on 4 vCPUs (Intel Xeon).", "Our DFT code, r²SCAN single point with electric field gradients on a coarser k-mesh as a check (18 atoms, 350 k-points): 85 s on 4 vCPUs (Intel Xeon).", "Our DFT code, r²SCAN single point (18 atoms, 350 k-points): 20 s on 16 vCPUs (Intel Xeon).", "Together these used 20 vCPU-minutes."]}}